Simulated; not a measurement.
{"formula": "Na2Be2Si3O9", "space_group": "Pnma", "property": "dielectric response", "method": {"name": "r²SCAN perturbation theory, at 0 K", "program": "dft", "known_error": "In our tests against measurements, in r²SCAN, electronic permittivities of main-group and closed-shell compounds were typically 4% too high (65 crystals), and static ones under 20 were 4% off (85, mostly measured at room temperature)."}, "notes": ["The indices and the reflectance, at normal incidence, hold well below the gap and above the vibrations, and the polarisability is by Clausius and Mossotti's relation. A single permittivity is a mean over directions, and the single index and the reflectance follow from the mean electronic permittivity. The principal indices are listed lowest first, and the birefringence is their spread.", "Tensors have x along a and y in the plane of a and b, and a Born tensor is that of the atom at its site's listed position, with a row for each direction of the field. An element's sites are numbered in the structure's order.", "The listed frequencies are harmonic, at Γ and transverse, with each degenerate set given once. Stability away from Γ wasn't calculated.", "The remaining notes are on the crystal's structure and ground state.", "The gap in r²SCAN is typically 20 to 30% too narrow, by our tests."], "caution": "Some of these results are doubtful; see the notes after them.", "structure": {"cell": {"a": 11.758, "b": 9.42, "c": 6.812}, "sites": [["Na", "8d", 0.1509, 0.0306, 0.1536], ["Be", "8d", 0.0697, 0.0591, 0.5945], ["Si", "4c", 0.0037, 0.25, 0.9007], ["Si", "4c", 0.2541, 0.25, 0.4741], ["Si", "4c", 0.4375, 0.25, 0.1701], ["O", "4c", 0.0261, 0.25, 0.1416], ["O", "4c", 0.3066, 0.25, 0.2488], ["O", "4c", 0.3639, 0.25, 0.6232], ["O", "8d", 0.0406, 0.6092, 0.545], ["O", "8d", 0.0534, 0.1034, 0.8184], ["O", "8d", 0.1875, 0.1031, 0.498]], "relaxed_in": "r²SCAN", "starting_structure": "a calculated one from the Materials Project"}, "values": {"static_permittivity": 6.7, "electronic_permittivity": 2.37, "ionic_permittivity": 4.33, "refractive_index": 1.54, "principal_refractive_indices": [1.534, 1.535, 1.546], "birefringence": 0.013, "reflectance_below_the_gap": 0.045, "electronic_polarisability_Å3_per_formula_unit": 14.1, "static_permittivity_tensor": [[7.43, 0, 0], [0, 6.41, 0], [0, 0, 6.25]], "electronic_permittivity_tensor": [[2.36, 0, 0], [0, 2.39, 0], [0, 0, 2.35]], "born_charges_e": [{"site": "Na", "mean": 1.12, "tensor": [[1.13, -0.02, 0.03], [-0.02, 1.14, 0.07], [0.01, 0.08, 1.07]]}, {"site": "Be", "mean": 1.88, "tensor": [[1.82, 0.17, -0.15], [0.25, 1.92, 0.15], [0.05, -0.02, 1.89]]}, {"site": "Si1", "mean": 2.97, "tensor": [[2.82, 0, -0.25], [0, 2.85, 0], [-0.39, 0, 3.24]]}, {"site": "Si2", "mean": 2.97, "tensor": [[3.53, 0, -0.17], [0, 2.71, 0], [-0.13, 0, 2.68]]}, {"site": "Si3", "mean": 3.13, "tensor": [[2.9, 0, -0.33], [0, 3.18, 0], [-0.25, 0, 3.3]]}, {"site": "O1", "mean": -1.68, "tensor": [[-1.36, 0, 0.15], [0, -1.13, 0], [0.27, 0, -2.55]]}, {"site": "O2", "mean": -1.66, "tensor": [[-2.06, 0, 0.67], [0, -1.08, 0], [0.66, 0, -1.83]]}, {"site": "O3", "mean": -1.66, "tensor": [[-2.57, 0, -0.42], [0, -1.08, 0], [-0.46, 0, -1.34]]}, {"site": "O4", "mean": -1.74, "tensor": [[-1.37, -0.09, -0.32], [-0.06, -2.26, -0.27], [-0.39, -0.43, -1.61]]}, {"site": "O5", "mean": -1.64, "tensor": [[-1.23, 0.29, 0.26], [0.2, -1.81, -0.35], [0.23, -0.4, -1.88]]}, {"site": "O6", "mean": -1.64, "tensor": [[-1.98, -0.52, 0.28], [-0.44, -1.72, 0.12], [0.22, 0.17, -1.23]]}], "infrared_active_frequencies_cm-1": [57, 87, 96, 96, 108, 110, 124, 129, 130, 143, 169, 185, 192, 197, 197, 202, 243, 266, 266, 267, 274, 283, 287, 297, 341, 357, 372, 384, 398, 413, 418, 421, 422, 434, 465, 470, 485, 487, 524, 533, 536, 574, 582, 592, 661, 671, 715, 718, 736, 737, 749, 773, 793, 817, 836, 838, 859, 943, 946, 968, 969, 977, 983, 1005, 1027, 1031, 1035, 1050, 1052, 1069, 1069, 1100], "permittivity_that_each_adds": [0.05, 0.31, 0.0, 0.26, 0.96, 0.02, 0.3, 0.12, 0.06, 0.05, 0.28, 0.12, 0.03, 0.01, 0.0, 0.01, 0.02, 0.0, 0.0, 0.0, 0.0, 0.01, 0.03, 0.0, 0.0, 0.08, 0.0, 0.12, 0.0, 0.1, 0.01, 0.01, 0.06, 0.0, 0.07, 0.0, 0.01, 0.01, 0.01, 0.0, 0.0, 0.17, 0.0, 0.0, 0.06, 0.02, 0.03, 0.0, 0.1, 0.09, 0.04, 0.06, 0.02, 0.09, 0.01, 0.03, 0.0, 0.03, 0.08, 0.03, 0.02, 0.08, 0.01, 0.08, 0.0, 0.01, 0.01, 0.01, 0.02, 0.07, 0.0, 0.0], "other_optical_frequencies_cm-1": [18, 68, 70, 78, 86, 96, 102, 107, 107, 110, 114, 117, 119, 119, 123, 135, 136, 140, 142, 144, 147, 157, 163, 165, 171, 173, 177, 185, 196, 197, 208, 209, 223, 224, 244, 253, 257, 269, 275, 300, 306, 316, 319, 323, 326, 333, 344, 348, 365, 372, 375, 377, 384, 391, 414, 416, 416, 419, 425, 427, 430, 431, 458, 461, 464, 493, 495, 506, 507, 531, 542, 543, 562, 562, 564, 564, 577, 578, 599, 607, 642, 716, 718, 729, 736, 738, 749, 785, 809, 816, 821, 822, 831, 837, 847, 859, 944, 945, 970, 978, 980, 1005, 1029, 1032, 1036, 1044, 1044, 1044, 1050, 1050, 1057, 1072, 1082, 1093, 1108, 1158, 1176], "highest_polar_longitudinal_frequency_cm-1": 1163}, "ground_state": {"method": "r²SCAN", "program": "dft", "energy_above_hull_meV_per_atom": 5, "magnetic_order": "none"}, "notes_on_the_results": {"notes": ["Of the 4.33 that the ions add to the mean permittivity, 0.96 comes from the vibration at 108 cm⁻¹ (kinetic energy 86% Na). The lowest vibration that adds 0.1 or more is at 87 cm⁻¹ (91% Na), and adds 0.31. The polar vibrations' mean frequency, weighted by what each adds and taken over inverse squares, is 144 cm⁻¹. That leaves out those under 87 cm⁻¹, which together add only 0.05.", "The lowest optical vibration's kinetic energy is 85% O, and the highest one's 63% O and 36% Si.", "The lowest frequency is too near zero to tell whether the crystal would distort, since for such a vibration a real one under 20 cm⁻¹ can't be told from an imaginary one.", "The structure's symmetry forbids piezoelectricity."]}, "run_times": {"this_property": ["r²SCAN DFPT Γ-point phonons, permittivity and Born charges with their ground state (64 atoms, 12 k-points, further k-points of its own for the field's response): 4.3 min on 16 vCPUs (Intel Xeon)."]}}